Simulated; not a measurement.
{"title": "First ligand exchange, on TiN(111), with a full layer of NH in the places of the next N: MgCp₂ binds at N–H and loses Cp as CpH", "sort": "first ligand exchange", "process": "Steps of this sort occur in a precursor's half-cycle of atomic layer deposition. These molecules and this surface are one of many combinations that were calculated for comparison, and need not be a working process.", "equation": "N–H* + MgCp₂ → N–Mg(C₅H₅)* + CpH", "notation": "A star marks what is bound to the surface. Cp is cyclopentadienyl.", "surface": "TiN(111), with a full layer of NH in the places of the next N", "molecules": ["MgCp₂, bis(cyclopentadienyl)magnesium", "CpH, cyclopentadiene"], "series": [{"series": "on several surfaces: MgCp₂ binds at X–H and loses Cp as CpH", "what_changes": "the surface", "here": "TiN(111), with a full layer of NH in the places of the next N"}], "method": {"slab": "The slab was cut from the bulk crystal, with 7 atomic layers, of which 4 are Ti. The lowest 3 are held at the bulk's places. A held layer of O covers its back. The cell has r²SCAN+rVV10's own lattice constants. The full, ordered layer is an idealised ending. For this record DFT relaxed all but the 48 held atoms of the slab's 120 (Ti₄₈N₄₈H₁₂O₁₂), in a periodic cell of 10.35 by 10.35 Å at 120° (0.93 nm²) that is 27.5 Å high.", "dft": "Plane-wave PAW DFT in our DFT code, with a cutoff of 540 eV (around which the plane waves fade out), a 3×3 mesh of k-points shifted from Γ by 0.5 and 0.5 of a step, Gaussian smearing of 0.2 eV and a dipole correction. Each gas is one molecule in a box, at the same cutoff. Structures were converged on r²SCAN+rVV10's own forces, to 0.03 eV/Å unless a doubt says otherwise, by our optimiser, in which a learned potential only chooses the next point. Each energy is then a single point with a search for lower electronic states, magnetic ones included. The values in rev-vdW-DF2 and RPBE are such single points on r²SCAN+rVV10's structures, and not those methods' own minima or saddles. RPBE has no dispersion term, so can put a state that dispersion binds, as it does a large adsorbed molecule, far too high.", "search": "Paths were searched with the potential PET-MAD (PET-MAD-S 1.6, learned from r²SCAN without spin), with D3(BJ) added. From 8 choices of reacting atoms it relaxed 202 poses with the bonds half made, tried to climb from 32 of them to saddles, and drove the bonds from 20 other starts, and found 10 paths, repeats included. The choices were of these sorts: at an NH bonded to three Ti, with that group's own hydrogen; at an NH bonded to three Ti, with the proton of a neighbour, an NH bonded to three Ti; at an NH bonded to three Ti, with that group's own hydrogen, from a start that also touches an NH bonded to three Ti. A second learned potential made 184 further searches for saddles and relaxed 200 poses of the adsorbed gas. 7 of the lowest paths were then tried in DFT. The record gives one that runs downhill from the gas if there is one, and otherwise the lowest, preferring those without side reactions. Each saddle has a negative curvature in DFT, and was followed down on both sides. A lower path, or another reaction altogether, may exist. Any barrier between the gas and the path's start wasn't searched for in DFT.", "zero_point_terms": "They are harmonic, from the vibrations of 20 atoms at and around the reacting bonds, with all the others held. Each is for r²SCAN+rVV10's own states, and needn't suit a method whose value is between others. None is given for a value whose free molecule isn't wholly among those atoms. ", "warnings": "The optimiser's points go through the program's interface for dynamics, which can warn of a trajectory's energy whenever the search jumps to an unrelated structure. A real change of electronic state at a given structure shows against its single point, and is then listed as a doubt."}, "known_errors": ["This sort of step missed our check against measurements. Against 4 measured apparent activation energies, of silanes with silica's OH and of water with Al–CH₃, with zero-point terms added, r²SCAN+rVV10 was off by 0.27 eV on average (31% of their mean size), and too low in 2. On the same structures the error was 0.26 eV (30%) in HSE06-D3(BJ), 0.28 eV (33%) in rev-vdW-DF2, 0.48 eV (56%) in RPBE. Of 5 differences over 0.3 eV between those cases, r²SCAN+rVV10 had the right sign in 3, and was off by 0.45 eV (55%) on average. One reference was measured in supercritical CO₂, and one is our slope through two measured rates. No barrier of a metal precursor, or on a nitride, was checked. As a rough test of energies, one molecule's ligand exchanges in r²SCAN+rVV10 released this share of a whole cycle's measured heat, which includes the film's condensation: 72% for Al₂O₃.", "In 97 random steps of this kind, searched with one potential, a second search with twice the tries found a path more than 0.1 eV lower, or one with no barrier, in 16, where barriers averaged 0.9 eV. Three slower ones hadn't ended, and neither search can find a mechanism that wasn't among its routes.", "On our structures, mostly of non-metals, VASP's single points repeated 133 of r²SCAN+rVV10's barriers to 0.008 eV on average (1% of their mean size), and 159 reaction energies to 0.012 eV (1%). A finer k-mesh moved such values by under 0.01 eV on average (under 1%), and by 0.17 eV at most.", "Energies are electronic ones, extrapolated to no smearing, with no zero-point, thermal or entropy terms and no spin–orbit coupling. They hold for this slab and coverage, and the slab's size wasn't varied for this case."], "reacting_bonds": {"site_and_mechanism": "at an NH bonded to three Ti, with that group's own hydrogen, from a start that also touches an NH bonded to three Ti", "bonds_to_form": ["H102–C132", "Mg121–N101"], "bonds_to_break": ["N101–H102"], "pairs_that_the_search_drew_together": ["Mg121–N95"], "bonds_free_to_break_or_stay": ["Mg121–C132", "Mg121–C133", "Mg121–C134", "Mg121–C135", "Mg121–C136"]}, "outcome": "Two saddles were found on the path.", "values": [{"quantity": "barrier", "definition": "The energy of saddle 2 less that of intermediate 2. It's the path's largest rise from a minimum to a later saddle. In rev-vdW-DF2 and RPBE, another of the path's saddles or minima gives a larger value, which is the one given.", "eV": {"r²SCAN+rVV10": 0.68, "rev-vdW-DF2": 0.62, "RPBE": 1.28}, "agreement": "The slab's 2 methods with dispersion span 0.06 eV, or 9% of r²SCAN+rVV10's value.", "zero_point_term_to_add_eV": {"r²SCAN+rVV10": -0.11}}, {"quantity": "saddle's energy from the gas", "definition": "The energy of saddle 1 less that of the reactants apart. It's negative where the saddle lies below the gas's level. In RPBE, another of the path's saddles or minima gives a larger value, which is the one given.", "eV": {"r²SCAN+rVV10": 0.09, "rev-vdW-DF2": 0.16, "RPBE": 1.59}, "agreement": "The slab's 2 methods with dispersion agree on the sign, and span 0.07 eV. RPBE, without dispersion, has the same sign as r²SCAN+rVV10."}, {"quantity": "reverse barrier", "definition": "The energy of saddle 1 less that of the path's end. It's the largest such rise on the way back from the path's end. In RPBE, another of the path's saddles or minima gives a larger value, which is the one given.", "eV": {"r²SCAN+rVV10": 1.26, "rev-vdW-DF2": 1.25, "RPBE": 1.24}, "agreement": "The slab's 2 methods with dispersion span 0.01 eV, or 1% of r²SCAN+rVV10's value.", "zero_point_term_to_add_eV": {"r²SCAN+rVV10": -0.06}}, {"quantity": "largest rise", "definition": "Each method's own largest rise from one state to a later one, between the reactants and the products, among the states that it calculated. In r²SCAN+rVV10 it's from intermediate 2 to saddle 2.", "eV": {"r²SCAN+rVV10": 0.68, "rev-vdW-DF2": 0.62, "RPBE": 1.59}, "agreement": "The slab's 2 methods with dispersion span 0.06 eV, or 9% of r²SCAN+rVV10's value.", "zero_point_term_to_add_eV": {"r²SCAN+rVV10": -0.11}}, {"quantity": "adsorption energy", "definition": "The energy of the path's start less that of the reactants apart. It's negative where the gas binds, before it reacts. Only places near the reacting sites were searched.", "eV": {"r²SCAN+rVV10": -0.55, "rev-vdW-DF2": -0.46, "RPBE": 0.31}, "agreement": "The slab's 2 methods with dispersion agree on the sign, and span 0.09 eV, or 16% of r²SCAN+rVV10's value. RPBE, without dispersion, has the opposite sign to r²SCAN+rVV10."}, {"quantity": "reaction energy", "definition": "The energy of the products apart less that of the reactants apart. It's negative where the step releases energy. The surface after was relaxed from this path's end, and may not be in its lowest form.", "eV": {"r²SCAN+rVV10": -0.66, "rev-vdW-DF2": -0.68, "RPBE": -0.18}, "agreement": "The slab's 2 methods with dispersion agree on the sign, and span 0.02 eV, or 3% of r²SCAN+rVV10's value. RPBE, without dispersion, has the same sign as r²SCAN+rVV10."}, {"quantity": "reaction energy before anything leaves", "definition": "The energy of the path's end less that of the reactants apart.", "eV": {"r²SCAN+rVV10": -1.17, "rev-vdW-DF2": -1.08, "RPBE": 0.35}, "agreement": "The slab's 2 methods with dispersion agree on the sign, and span 0.09 eV, or 8% of r²SCAN+rVV10's value. RPBE, without dispersion, has the opposite sign to r²SCAN+rVV10."}, {"quantity": "desorption energy of what leaves", "definition": "The energy of the products apart less that of the path's end. It includes the surface's relaxation afterwards, and no barrier to it was searched for.", "eV": {"r²SCAN+rVV10": 0.51, "rev-vdW-DF2": 0.41, "RPBE": -0.53}, "agreement": "The slab's 2 methods with dispersion agree on the sign, and span 0.10 eV, or 20% of r²SCAN+rVV10's value. RPBE, without dispersion, has the opposite sign to r²SCAN+rVV10.", "zero_point_term_to_add_eV": {"r²SCAN+rVV10": -0.04}}], "rate_constants": {"about": "log₁₀ of rates in s⁻¹ over one saddle at one site, by harmonic transition-state theory. Each takes its method's energies, and r²SCAN+rVV10's quantum vibrations of the atoms that the zero-point terms cover, with those under 50 cm⁻¹ raised to that. The spread is that of the methods with dispersion. It isn't the whole error, since tunnelling, other paths, anharmonic motion and the other atoms' entropy are left out. None is given where a barrier is too low for the theory, or from a molecule that the method binds by under 3kT. They haven't been checked against measurements, and aren't rates of growth or etching.", "tables": [{"of": "From intermediate 2 over saddle 2. In RPBE another saddle or minimum gives a larger rise, so there the step is probably slower.", "rates": [{"celsius": 100, "log10_per_second": {"r²SCAN+rVV10": 4.9, "rev-vdW-DF2": 5.8, "RPBE": null}, "spread_in_decades": 0.9}, {"celsius": 200, "log10_per_second": {"r²SCAN+rVV10": 6.5, "rev-vdW-DF2": 7.2, "RPBE": null}, "spread_in_decades": 0.7}, {"celsius": 300, "log10_per_second": {"r²SCAN+rVV10": 7.6, "rev-vdW-DF2": 8.2, "RPBE": null}, "spread_in_decades": 0.6}, {"celsius": 400, "log10_per_second": {"r²SCAN+rVV10": 8.4, "rev-vdW-DF2": 8.8, "RPBE": null}, "spread_in_decades": 0.4}]}]}, "notes": ["Where two minima follow each other on the path, the saddle between them wasn't located. They can differ in conformation or in bonding.", "A separate search over sites and conformers found no product of this equation alone that lies more than 0.05 eV below this path's."], "states": {"about": "All of these are r²SCAN+rVV10's, unless a key names another method. An atom's number is its place in the cell, and a bonded neighbour is any atom within about 1.3 times the sum of the covalent radii, which at a saddle can be a mere contact. Energies count from the surface before the step, with any arriving gas far away. An imaginary wavenumber is from DFT's curvature along a direction that the optimiser's model gave, so its size is a lower limit. Stiff vibrations are the harmonic ones above 1300 cm⁻¹, of the atoms around the reacting bonds alone. Where a molecule has no bound empty level, its LUMO is a state of its box. The dipole is the whole cell's, and is positive where its positive end is on top.", "in_order": [{"state": "the surface before the step", "is": "a minimum", "lengths_Å": {"N101–H102": 1.01}, "stiff_vibrations_per_cm": [3508, 3509], "bonded_neighbours_Å": {"N95": "H96 1.01, Ti78 2.03, Ti81 2.03, Ti82 2.03", "N101": "H102 1.01, Ti81 2.03, Ti84 2.03, Ti80 2.03", "H102": "N101 1.01"}, "bader_charges_e": {"N95": -1.45, "N101": -1.45, "H102": 0.35}, "work_function_eV": 2.49, "dipole_e_Å": 1.76}, {"state": "the arriving gas", "is": "a molecule of MgC₁₀H₁₀", "lengths_Å": {"Mg121–C132": 2.32, "Mg121–C133": 2.32, "Mg121–C134": 2.32, "Mg121–C135": 2.32, "Mg121–C136": 2.32}, "bonded_neighbours_Å": {"Mg121": "10 C at 2.32 to 2.32", "C132": "H137 1.08, C136 1.42, C133 1.42, Mg121 2.32", "C133": "H138 1.08, C134 1.42, C132 1.42, Mg121 2.32", "C134": "H139 1.08, C133 1.42, C135 1.42, Mg121 2.32", "C135": "H140 1.08, C136 1.42, C134 1.42, Mg121 2.32", "C136": "H141 1.08, C132 1.42, C135 1.42, Mg121 2.32"}, "bader_charges_e": {"Mg121": 1.71, "C132": -0.2, "C133": -0.2, "C134": -0.2, "C135": -0.2, "C136": -0.2}, "homo_lumo_gap_eV": {"r²SCAN+rVV10": 5.27}}, {"state": "the path's start", "is": "a minimum", "energy_eV": -0.55, "lengths_Å": {"H102–C132": 3.01, "Mg121–N101": 4.37, "N101–H102": 1.01, "Mg121–N95": 5.11, "Mg121–C132": 2.32, "Mg121–C133": 2.32, "Mg121–C134": 2.33, "Mg121–C135": 2.33, "Mg121–C136": 2.32}, "bonded_neighbours_Å": {"N95": "H96 1.01, Ti81 2.02, Ti82 2.03, Ti78 2.04", "N101": "H102 1.01, Ti81 2.03, Ti84 2.03, Ti80 2.03", "H102": "N101 1.01", "Mg121": "10 C at 2.32 to 2.33", "C132": "H137 1.08, C136 1.42, C133 1.42, Mg121 2.32", "C133": "H138 1.08, C134 1.42, C132 1.42, Mg121 2.32", "C134": "H139 1.08, C133 1.42, C135 1.42, Mg121 2.33", "C135": "H140 1.08, C136 1.42, C134 1.42, Mg121 2.33", "C136": "H141 1.08, C132 1.42, C135 1.42, Mg121 2.32"}, "bader_charges_e": {"N95": -1.45, "N101": -1.45, "H102": 0.35, "Mg121": 1.71, "C132": -0.22, "C133": -0.21, "C134": -0.2, "C135": -0.2, "C136": -0.2, "sum over the atoms from the gas": -0.01}, "work_function_eV": 2.5, "dipole_e_Å": 1.75}, {"state": "saddle 1", "is": "a saddle", "energy_eV": 0.09, "lengths_Å": {"H102–C132": 2.67, "Mg121–N101": 2.64, "N101–H102": 1.02, "Mg121–N95": 3.5, "Mg121–C132": 2.31, "Mg121–C133": 2.32, "Mg121–C134": 2.99, "Mg121–C135": 3.32, "Mg121–C136": 2.97}, "angles_deg": {"N101–H102–C132": 128, "Mg121–C132–H102": 55, "H102–N101–Mg121": 61, "C132–Mg121–N101": 86, "C133–Mg121–N101": 96, "C134–Mg121–N101": 123, "C135–Mg121–N101": 130, "C136–Mg121–N101": 110}, "imaginary_wavenumber_per_cm": 63, "bonded_neighbours_Å": {"N95": "H96 1.01, Ti81 2.01, Ti78 2.02, Ti82 2.02", "N101": "H102 1.02, Ti81 2.03, Ti84 2.06, Ti80 2.17, Mg121 2.64", "H102": "N101 1.02", "Mg121": "C132 2.31, C133 2.32, C126 2.35, C122 2.36, C125 2.37, C123 2.37, C124 2.40, N101 2.64", "C132": "H137 1.08, C136 1.41, C133 1.45, Mg121 2.31", "C133": "H138 1.08, C134 1.41, C132 1.45, Mg121 2.32", "C134": "H139 1.08, C135 1.40, C133 1.41", "C135": "H140 1.08, C134 1.40, C136 1.40", "C136": "H141 1.08, C135 1.40, C132 1.41"}, "bader_charges_e": {"N95": -1.47, "N101": -1.54, "H102": 0.33, "Mg121": 1.7, "C132": -0.33, "C133": -0.33, "C134": -0.07, "C135": -0.05, "C136": -0.07}, "work_function_eV": 4.04, "dipole_e_Å": 0.96}, {"state": "intermediate 1", "is": "a minimum", "energy_eV": 0.08, "lengths_Å": {"H102–C132": 2.72, "Mg121–N101": 2.39, "N101–H102": 1.03, "Mg121–N95": 3.36, "Mg121–C132": 2.34, "Mg121–C133": 2.35, "Mg121–C134": 3.12, "Mg121–C135": 3.5, "Mg121–C136": 3.11}}, {"state": "intermediate 2", "is": "a minimum", "energy_eV": -0.82, "lengths_Å": {"H102–C132": 3.32, "Mg121–N101": 2.14, "N101–H102": 1.02, "Mg121–N95": 2.15, "Mg121–C132": 4.93, "Mg121–C133": 5.33, "Mg121–C134": 5.8, "Mg121–C135": 4.83, "Mg121–C136": 4.95}, "bonded_neighbours_Å": {"N95": "H96 1.02, Ti82 2.07, Ti81 2.07, Ti78 2.10, Mg121 2.15", "N101": "H102 1.02, Ti84 2.07, Ti81 2.07, Ti80 2.10, Mg121 2.14", "H102": "N101 1.02", "Mg121": "N101 2.14, N95 2.15, N103 2.15, C126 2.35, C125 2.36, C122 2.36, C124 2.37, C123 2.38", "C132": "H137 1.08, C136 1.41, C133 1.42", "C133": "H138 1.08, C134 1.40, C132 1.42", "C134": "H139 1.08, C133 1.40, C135 1.42", "C135": "H140 1.08, C136 1.41, C134 1.42", "C136": "H141 1.08, C135 1.41, C132 1.41"}, "bader_charges_e": {"N95": -1.61, "N101": -1.62, "H102": 0.38, "Mg121": 1.72, "C132": -0.12, "C133": -0.1, "C134": -0.09, "C135": -0.11, "C136": -0.09}, "work_function_eV": 4.91, "dipole_e_Å": 0.52, "other_bonds_since_the_reactants": "N103–Mg121 formed"}, {"state": "saddle 2", "is": "a saddle", "energy_eV": -0.14, "lengths_Å": {"H102–C132": 1.46, "Mg121–N101": 2.15, "N101–H102": 1.33, "Mg121–N95": 2.1, "Mg121–C132": 2.99, "Mg121–C133": 3.41, "Mg121–C134": 4.73, "Mg121–C135": 5.2, "Mg121–C136": 4.37}, "angles_deg": {"N101–H102–C132": 169, "Mg121–C132–H102": 49, "H102–N101–Mg121": 79, "C132–Mg121–N101": 63, "C133–Mg121–N101": 73, "C134–Mg121–N101": 68, "C135–Mg121–N101": 59, "C136–Mg121–N101": 57}, "imaginary_wavenumber_per_cm": 1323, "bonded_neighbours_Å": {"N95": "H96 1.03, Ti81 2.07, Ti82 2.07, Ti78 2.09, Mg121 2.10", "N101": "H102 1.33, Ti80 2.03, Ti84 2.04, Ti81 2.06, Mg121 2.15", "H102": "N101 1.33", "Mg121": "N95 2.10, N103 2.15, N101 2.15, C122 2.25, C123 2.51, C126 2.71", "C132": "H137 1.09, C136 1.45, C133 1.46", "C133": "H138 1.08, C134 1.37, C132 1.46", "C134": "H139 1.08, C133 1.37, C135 1.43", "C135": "H140 1.08, C136 1.38, C134 1.43", "C136": "H141 1.08, C135 1.38, C132 1.45"}, "bader_charges_e": {"N95": -1.64, "N101": -1.63, "H102": 0.34, "Mg121": 1.71, "C132": -0.2, "C133": -0.09, "C134": -0.06, "C135": -0.07, "C136": -0.07}, "work_function_eV": 4.33, "dipole_e_Å": 0.81, "other_bonds_since_the_reactants": "N103–Mg121 formed, and Mg121–C124 and Mg121–C125 parted"}, {"state": "the path's end", "is": "a minimum", "energy_eV": -1.17, "lengths_Å": {"H102–C132": 1.1, "Mg121–N101": 2.07, "N101–H102": 3.21, "Mg121–N95": 2.16, "Mg121–C132": 4.56, "Mg121–C133": 5.12, "Mg121–C134": 6.16, "Mg121–C135": 4.93, "Mg121–C136": 5.39}, "bonded_neighbours_Å": {"N95": "H96 1.02, Ti82 2.07, Ti81 2.07, Ti78 2.12, Mg121 2.16", "N101": "Ti80 1.92, Ti84 1.99, Ti81 1.99, Mg121 2.07", "H102": "C132 1.10", "Mg121": "N101 2.07, N95 2.16, N103 2.17, C122 2.37, C123 2.38, C126 2.41, C124 2.43, C125 2.45", "C132": "H137 1.10, H102 1.10, C136 1.49, C133 1.50", "C133": "H138 1.08, C134 1.35, C132 1.50", "C134": "H139 1.08, C133 1.35, C135 1.46", "C135": "H140 1.08, C136 1.35, C134 1.46", "C136": "H141 1.08, C135 1.35, C132 1.49"}, "bader_charges_e": {"N95": -1.61, "N101": -1.63, "H102": 0.06, "Mg121": 1.72, "C132": 0.0, "C133": -0.06, "C134": -0.04, "C135": -0.04, "C136": -0.05}, "work_function_eV": 3.44, "dipole_e_Å": 1.27, "other_bonds_since_the_reactants": "N103–Mg121 formed"}, {"state": "the surface after the step", "is": "a minimum", "lengths_Å": {"Mg121–N101": 2.07, "Mg121–N95": 2.17}, "stiff_vibrations_per_cm": [3438], "bonded_neighbours_Å": {"N95": "H96 1.02, Ti81 2.07, Ti82 2.07, Ti78 2.12, Mg121 2.17", "N101": "Ti80 1.92, Ti84 1.98, Ti81 1.99, Mg121 2.07", "Mg121": "N101 2.07, N95 2.17, N103 2.18, C122 2.37, C123 2.37, C126 2.39, C124 2.40, C125 2.41"}, "bader_charges_e": {"N95": -1.61, "N101": -1.62, "Mg121": 1.72}, "work_function_eV": 3.55, "dipole_e_Å": 1.21, "other_bonds_since_the_reactants": "N103–Mg121 formed"}, {"state": "the leaving gas", "is": "a molecule of C₅H₆", "lengths_Å": {"H102–C132": 1.1}, "bonded_neighbours_Å": {"H102": "C132 1.10", "C132": "H137 1.10, H102 1.10, C136 1.50, C133 1.50", "C133": "H138 1.08, C134 1.35, C132 1.50", "C134": "H139 1.08, C133 1.35, C135 1.46", "C135": "H140 1.08, C136 1.35, C134 1.46", "C136": "H141 1.08, C135 1.35, C132 1.50"}, "bader_charges_e": {"H102": 0.03, "C132": 0.02, "C133": -0.05, "C134": -0.04, "C135": -0.04, "C136": -0.05}, "homo_lumo_gap_eV": {"r²SCAN+rVV10": 4.15}}]}, "structures": {"about": "Positions in Å of the reacting groups and the atoms that hold them, with the vacuum along +z. The slab is periodic in its plane, so two bonded atoms may be printed a cell apart. The minima and saddles are r²SCAN+rVV10's.", "the path's start": "Ti78 0.85 4.48 14.28; Ti80 6.04 1.49 14.29; Ti81 3.44 2.99 14.30; Ti82 3.45 5.97 14.27; Ti84 6.04 4.48 14.30; N95 2.58 4.49 15.35; H96 2.52 4.55 16.36; N101 5.17 2.99 15.36; H102 5.20 2.99 16.38; N103 5.17 5.98 15.36; Mg121 5.17 3.67 19.68; C122 3.44 2.53 20.75; C123 3.57 2.00 19.44; C124 3.26 3.04 18.52; C125 2.96 4.21 19.27; C126 3.07 3.89 20.64; H127 3.60 1.98 21.67; H128 3.83 0.99 19.18; H129 3.28 2.96 17.44; H130 2.67 5.17 18.86; H131 2.88 4.56 21.47; C132 7.19 3.55 18.56; C133 6.85 4.92 18.69; C134 6.84 5.24 20.07; C135 7.17 4.07 20.80; C136 7.39 3.02 19.86; H137 7.28 3.00 17.63; H138 6.65 5.60 17.87; H139 6.63 6.22 20.49; H140 7.26 4.00 21.87; H141 7.67 2.01 20.11", "saddle 1": "Ti78 0.85 4.48 14.29; Ti80 6.04 1.47 14.24; Ti81 3.46 2.99 14.35; Ti82 3.45 5.98 14.26; Ti84 6.03 4.49 14.33; N95 2.57 4.50 15.33; H96 2.52 4.56 16.35; N101 5.15 3.02 15.48; H102 5.64 2.50 16.21; N103 5.16 6.00 15.35; Mg121 4.67 3.64 18.00; C122 3.74 2.67 19.93; C123 3.10 2.06 18.82; C124 2.35 3.07 18.16; C125 2.55 4.29 18.84; C126 3.41 4.04 19.94; H127 4.39 2.18 20.64; H128 3.12 1.01 18.57; H129 1.72 2.92 17.29; H130 2.08 5.24 18.60; H131 3.76 4.77 20.65; C132 6.95 3.50 18.31; C133 6.58 4.91 18.30; C134 6.50 5.32 19.65; C135 6.80 4.23 20.47; C136 7.08 3.12 19.66; H137 7.30 2.94 17.46; H138 6.62 5.56 17.44; H139 6.23 6.31 19.98; H140 6.78 4.23 21.55; H141 7.33 2.13 20.01", "saddle 2": "Ti78 0.86 4.47 14.25; Ti80 6.02 1.52 14.31; Ti81 3.47 2.96 14.30; Ti82 3.43 6.00 14.25; Ti84 6.05 4.46 14.31; N95 2.60 4.48 15.40; H96 2.06 4.55 16.27; N101 5.19 2.99 15.44; H102 5.65 2.63 16.62; N103 5.15 5.94 15.44; Mg121 4.25 4.45 16.70; C122 3.98 4.95 18.88; C123 2.91 4.00 18.78; C124 1.74 4.72 18.45; C125 2.07 6.08 18.33; C126 3.44 6.23 18.58; H127 4.95 4.75 19.32; H128 2.96 2.96 19.06; H129 0.76 4.29 18.33; H130 1.38 6.88 18.09; H131 3.99 7.16 18.62; C132 6.01 2.43 18.03; C133 7.05 3.40 18.33; C134 8.22 2.73 18.59; C135 7.96 1.32 18.55; C136 6.62 1.14 18.25; H137 5.00 2.57 18.41; H138 6.93 4.48 18.34; H139 9.17 3.18 18.82; H140 8.67 0.54 18.77; H141 6.11 0.19 18.24", "the path's end": "Ti78 0.86 4.47 14.24; Ti80 6.01 1.56 14.40; Ti81 3.47 2.96 14.28; Ti82 3.44 5.99 14.28; Ti84 6.05 4.46 14.29; N95 2.62 4.47 15.42; H96 2.08 4.51 16.29; N101 5.16 3.01 15.33; H102 6.52 1.77 17.97; N103 5.16 5.94 15.44; Mg121 4.36 4.35 16.69; C122 5.31 4.10 18.85; C123 4.22 3.20 18.77; C124 3.03 3.96 18.68; C125 3.39 5.33 18.70; C126 4.79 5.41 18.81; H127 6.35 3.84 18.95; H128 4.27 2.12 18.78; H129 2.02 3.57 18.62; H130 2.70 6.17 18.68; H131 5.39 6.31 18.90; C132 7.20 1.45 18.77; C133 8.51 2.16 18.73; C134 9.50 1.25 18.60; C135 8.91 -0.09 18.55; C136 7.57 0.01 18.65; H137 6.66 1.65 19.71; H138 8.63 3.23 18.81; H139 10.56 1.45 18.55; H140 9.48 -1.00 18.45; H141 6.85 -0.80 18.65"}, "notes_on_the_results": {"doubts": ["The barrier counts from intermediate 2, in which a bond has already changed, and which lies 0.27 eV below the whole adsorbed gas."]}, "run_times": ["search for the step's paths with the learned potential PET-MAD and D3(BJ) (141 atoms): 5,075 s on 16 vCPUs (Intel Xeon).", "first guesses at the step's saddles with the learned potential PET-MAD and D3(BJ) (141 atoms): 570 s on 16 vCPUs (Intel Xeon).", "searches for saddles and their ends with a learned potential, and not DFT, 3 runs (141 atoms): 27 to 488 s each on one shared H100.", "turning groups about their bonds, with no energies: 2 s on 4 vCPUs (AMD EPYC).", "relaxations with a learned potential, and not DFT, 2 runs (130 to 141 atoms): 26 to 44 s each on one shared H100.", "checks of the proposed structures with the learned potential PET-MAD and D3(BJ), 2 runs (141 atoms): 67 to 1,674 s each on 8 vCPUs (AMD EPYC).", "r²SCAN+rVV10 relaxation in our DFT code, with the learned potential PET-MAD choosing the steps, 9 runs (120 to 141 atoms): 115 to 388 s each on 16 vCPUs (AMD EPYC, Intel Xeon).", "r²SCAN+rVV10 single point in our DFT code, with a search for lower electronic states, 15 runs (120 to 141 atoms): 551 to 1,821 s each on 16 vCPUs (AMD EPYC, Intel Xeon, Intel Xeon 6975P-C, Intel Xeon Platinum 8488C).", "r²SCAN+rVV10 relaxation of a molecule in our DFT code, with the learned potential PET-MAD choosing the steps, 3 runs (11 to 21 atoms): 18 to 39 s each on 8 vCPUs (AMD EPYC).", "r²SCAN+rVV10 single point of a molecule in our DFT code, with a search for lower electronic states, 3 runs (11 to 21 atoms): 28 to 57 s each on 8 vCPUs (AMD EPYC, AMD EPYC 9755).", "r²SCAN+rVV10 search for saddles and their ends in our DFT code, with the learned potential PET-MAD choosing the steps (141 atoms): 6,976 s on 16 vCPUs (Intel Xeon).", "search for the lowest product with the learned potential PET-MAD and D3(BJ) (141 atoms): 431 s on 16 vCPUs (AMD EPYC).", "rev-vdW-DF2 single point of a molecule in our DFT code, with a search for lower electronic states, 2 runs (11 to 21 atoms): 24 s each on 8 vCPUs (AMD EPYC, AMD EPYC 9755).", "RPBE single point of a molecule in our DFT code, with a search for lower electronic states, 2 runs (11 to 21 atoms): 14 to 19 s each on 8 vCPUs (AMD EPYC).", "rev-vdW-DF2 single point in our DFT code, with a search for lower electronic states (120 atoms): 443 s on 16 vCPUs (AMD EPYC).", "RPBE single point in our DFT code, with a search for lower electronic states (120 atoms): 341 s on 16 vCPUs (AMD EPYC).", "rev-vdW-DF2 single points on 6 structures in our DFT code, with a search for lower electronic states (141 atoms): 8,011 s on 16 vCPUs (Intel Xeon).", "RPBE single points on 6 structures in our DFT code, with a search for lower electronic states (141 atoms): 3,154 s on 16 vCPUs (AMD EPYC).", "r²SCAN+rVV10 force constants by finite differences in our DFT code, 7 runs (120 to 141 atoms): 1,998 to 12,782 s each on 16 vCPUs (AMD EPYC, AMD EPYC 9755, Intel Xeon).", "r²SCAN+rVV10 force constants by finite differences in our DFT code, 2 runs (11 to 21 atoms): 346 to 363 s each on 8 vCPUs (AMD EPYC)."]}